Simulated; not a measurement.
{"subject": "A step of wet etching: the Si–N bond of Si(NH₂)F₂–N(SiH₃)₂, attacked in water by H₃PO₄, with 3 further water molecules", "context": "The cluster is a free molecule that stands for one site of silicon nitride, with no lattice to hold it. The etchant is met in hot phosphoric acid. Clusters and etchants are crossed systematically, so this needn't be a workable etch, and one step's rate isn't a film's etch rate.", "cluster_smiles": "N[Si:1](F)(F)[N:2]([SiH3])[SiH3]", "etchant_smiles": "[OH:3]P(O)(O)=O", "numbered_atoms": "1 is the centre, 2 leaves it, and 3 or an atom like it attacks. Protons on N, O, S and halogens are free to move, so the names are of the starting forms.", "total_charge": 0, "method": {"search": "A learned potential (OrbMol-v2), with a correction for the solvent that we fitted to DFT, searched at random for the complexes, intermediates and saddles, with protons passing directly or by way of the other molecules. It kept only paths on which the named etchant breaks the named bond, though a water may bind the centre too, and which leave the cluster's other bonds whole. So an attack by another of the molecules, on another bond or on a capping group may be faster. Most of that search ran on a quicker network that we taught to copy the potential, which then refined the lowest. All structures are closed shells, so no path by way of radicals, or of the solid's own electrons and holes, was searched.", "structures_and_vibrations": "B3LYP-D4 in PySCF, in a C-PCM continuum of water with SMD's radii (but at least 2 Å for metals), then converged the lowest candidates, followed each saddle downhill to both its ends by relaxations in short steps, and gave the vibrations, by differences of its forces. Its basis is def2-SVP on H to F, and def2-TZVP on heavier atoms without the main groups' f functions, with diffuse functions on N, chalcogens and halogens. Every structure, vibration and energy here is from DFT or beyond. ", "energies": "Final energies are single points by PySCF, in the def2-TZVPD basis with density fitting, in SMD's continuum of water at 25 °C, with SMD18's radii for Br and I and at least 2 Å for each metal. Elements past Kr have def2's scalar-relativistic core potentials, and there is no other relativity, no spin–orbit coupling and no counterpoise correction. The second continuum is C-PCM, with 1.2 times the van der Waals radii (1.32 Å for H, and at least 2.4 Å for metals) and no surface tensions. The values in a vacuum are on the same structures. There most ions with two or more negative charges don't bind their last electrons, which only the basis holds in. CCSD(T) is a composite estimate of its basis limit in a vacuum, with ωB97M-V's solvation energy added: Hartree–Fock in quadruple zeta, MP2's correlation extrapolated from triple and quadruple zeta (both by PySCF), and Psi4's DLPNO-CCSD(T) less its local MP2 in triple zeta, with its normal cut-offs, but for a tight one on pairs and looser ones on triples. The bases are jun-cc-pV(n+d)Z for H, B to F and Al to Cl, cc-pwCVnZ for the d block, and aug-cc-pwCVnZ less its highest diffuse shell for the heavier p block, with core potentials from Cu on. The d block's outer cores and the heavier p block's d shells are correlated, and other cores are frozen. On 14 small reactions of ours, the local approximation was 0.014 eV (0.6% of their mean size) from canonical CCSD(T) on average, and at most 0.04 eV (3%), and bound every complex a little too weakly.", "charges_and_bond_orders": "Charges, Wiberg's bond orders (both in intrinsic atomic orbitals) and frontier levels are ωB97M-V's in SMD. Atoms are numbered by their lines in that point's own structure, and angles are in degrees.", "free_energies": "A free energy adds to each method's energy the zero-point and thermal terms of a rigid rotor and harmonic oscillator, with Grimme's free-rotor entropy for soft modes, at 1 mol/L. Each state is the lowest arrangement that was found for it, with no symmetry number or entropy of conformers, so values are for one bond. Changes of conformer and of hydrogen bonds, the moves of protons away from an intermediate's centre or within the reactants' and products' complexes, and a metal's uptake of water are all taken to be fast.", "barriers_and_rates": "The barrier is the largest rise in free energy along the path, from the separate reactants, their complex, or any intermediate that is reached before that rise's top. B3LYP-D4, with estimated thermal terms, judges which minima off the path are so reached. But where such a minimum seemed deep enough to raise the barrier, and its way in lay within about 30 kJ/mol of that top, ωB97M-V at 25 °C settles it for all methods. Every method's barrier is along the path that is lowest by ωB97M-V, which needn't be its own lowest. Rates are Eyring's, with no tunnelling or recrossing. The continuum is that of pure water at 25 °C at every temperature, which is a rough stand-in for a hot or concentrated bath, and its own entropy is counted in the energy. Bringing molecules together costs a gas's entropy here, so a barrier from the separate reactants probably grows too fast with temperature, by roughly 15 kJ/mol in 100 K, and these rates give no reliable activation energy."}, "known_errors": "These calculations missed their check against measurements, in every method. On 31 measured rates of molecules in water, ωB97M-V's barriers are 13 kJ/mol (17%) off on average, which is over a hundredfold in rate. It orders 49 of 53 clearly different pairs of molecules' rates rightly, but its differences are about as far off as the measured ones are large. Against 19 etch rates of Si, Ge and their compounds, each taken as one site's barrier, it's 27 kJ/mol (30%) off, and orders only 16 of 21 clear pairs rightly, so it doesn't predict selectivities. Its 22 activation energies are 30 kJ/mol (51%) too low on average. No molecule tested an oxidation, fluoride's attack on Si, or any bond of Si or Ge but Si–O, and nothing tested HfO₂, ZrO₂, a low-k film or any III–V compound but AlN. For Si–N bonds, ωB97M-V's barriers are 38 kJ/mol (40%) too low on average against six etch rates of silicon nitride, and they wrongly make it faster than silica in dilute HF. In our own tests, three new searches in place of the one, with an earlier and less thorough way of following them up, moved 102 barriers by 4 kJ/mol (6%) on average, 13 of them by over 10, and by at most 26. Converging and vibrating the structures again in a triple-zeta basis on every atom moved 21 smaller cases' barriers by 1.2 kJ/mol (1.4%) on average, and by at most 4. The forces leave out the grid's response. Adding it, on a finer grid, moved 34 structures' free energies by 0.3 kJ/mol on average (0.4% of a typical barrier), and by at most 3.", "separate_reactants": {"about": "The zero of every level is the cluster alone at 1 mol/L, and the etchant together with its waters at 1 mol/L, each in the continuum.", "cluster": {"centre": "Si2", "centre's_charge": 1.95, "centre's_neighbours": [{"atoms": "Si2–N5", "group": "N(Si)(Si), which leaves", "length_ang": 1.698, "bond_order": 0.79, "charge": -1.35, "hydrogen_bonds_accepted": 0}, {"atoms": "Si2–N1", "group": "NH₂", "length_ang": 1.677, "bond_order": 0.87, "charge": -1.05, "hydrogen_bonds_accepted": 0, "angle_from_the_leaving_atom": 112}, {"atoms": "Si2–F3", "group": "F", "length_ang": 1.615, "bond_order": 0.62, "charge": -0.58, "hydrogen_bonds_accepted": 0, "angle_from_the_leaving_atom": 108}, {"atoms": "Si2–F4", "group": "F", "length_ang": 1.611, "bond_order": 0.63, "charge": -0.58, "hydrogen_bonds_accepted": 0, "angle_from_the_leaving_atom": 113}], "highest_filled_eV": -10.214, "lowest_empty_eV": 0.811}, "etchant_with_its_waters": {"molecules": "H₃PO₄ + 3 H₂O", "highest_filled_eV": -11.023, "imaginary_modes_counted_as_real_per_cm": ["14i"]}}, "mechanism": "associative: the centre takes a new group, and the bond breaks afterwards", "lowest_path_found": [{"point": "the reactants' complex", "molecules": "Si₃H₈N₂F₂ + H₃PO₄ + 3 H₂O", "free_energy_at_25_C_kJ_per_mol": {"ωB97M-V": 32.5, "PBE0-D3(BJ)": 26.3, "r²SCAN-D4": 26.2, "LC-ωPBE-D3(BJ)": 31.2, "ωB97M-V in C-PCM": 36.9}, "energy_without_thermal_terms_by_ωB97M-V_kJ_per_mol": -35.0, "centre": "Si2", "centre's_charge": 1.97, "centre's_neighbours": [{"atoms": "Si2–N5", "group": "N(Si)(Si), which leaves", "length_ang": 1.691, "bond_order": 0.8, "charge": -1.35, "hydrogen_bonds_accepted": 0}, {"atoms": "Si2–N1", "group": "NH₂", "length_ang": 1.705, "bond_order": 0.79, "charge": -1.01, "hydrogen_bonds_accepted": 1, "angle_from_the_leaving_atom": 113}, {"atoms": "Si2–F3", "group": "F", "length_ang": 1.608, "bond_order": 0.64, "charge": -0.57, "hydrogen_bonds_accepted": 0, "angle_from_the_leaving_atom": 111}, {"atoms": "Si2–F4", "group": "F", "length_ang": 1.605, "bond_order": 0.64, "charge": -0.57, "hydrogen_bonds_accepted": 0, "angle_from_the_leaving_atom": 110}]}, {"point": "saddle 1", "what": "Between the two ends of its descents, Si2–O12 forms and H26 moves from O11 to O15.", "unstable_mode_per_cm": "71i", "that_mode_mostly_changes": ["Si2–O12"], "free_energy_at_25_C_kJ_per_mol": {"ωB97M-V": 37.8, "PBE0-D3(BJ)": 37.6, "r²SCAN-D4": 32.3, "LC-ωPBE-D3(BJ)": 35.5, "ωB97M-V in C-PCM": 40.4}, "energy_without_thermal_terms_by_ωB97M-V_kJ_per_mol": -35.5, "centre": "Si2", "centre's_charge": 1.9, "centre's_neighbours": [{"atoms": "Si2–N5", "group": "N(Si)(Si), which leaves", "length_ang": 1.718, "bond_order": 0.75, "charge": -1.34, "hydrogen_bonds_accepted": 0}, {"atoms": "Si2–N1", "group": "NH₂", "length_ang": 1.717, "bond_order": 0.8, "charge": -1.01, "hydrogen_bonds_accepted": 1, "angle_from_the_leaving_atom": 124}, {"atoms": "Si2–F3", "group": "F", "length_ang": 1.619, "bond_order": 0.61, "charge": -0.58, "hydrogen_bonds_accepted": 0, "angle_from_the_leaving_atom": 114}, {"atoms": "Si2–F4", "group": "F", "length_ang": 1.663, "bond_order": 0.55, "charge": -0.61, "hydrogen_bonds_accepted": 0, "angle_from_the_leaving_atom": 98}, {"atoms": "Si2–O12", "group": "O(P)", "length_ang": 2.206, "bond_order": 0.23, "charge": -0.98, "hydrogen_bonds_accepted": 1, "angle_from_the_leaving_atom": 85}], "other_changing_bonds": [{"atoms": "O11–H26", "length_ang": 1.054, "bond_order": 0.6}, {"atoms": "O15–H26", "length_ang": 1.447, "bond_order": 0.23}]}, {"point": "intermediate 1", "what": "an adduct", "molecules": "Si₃H₁₁PN₂O₄F₂ + 3 H₂O", "free_energy_at_25_C_kJ_per_mol": {"ωB97M-V": 23.8, "PBE0-D3(BJ)": 21.4, "r²SCAN-D4": 17.2, "LC-ωPBE-D3(BJ)": 20.8, "ωB97M-V in C-PCM": 24.1}, "energy_without_thermal_terms_by_ωB97M-V_kJ_per_mol": -48.9, "centre": "Si2", "centre's_charge": 1.87, "centre's_neighbours": [{"atoms": "Si2–N5", "group": "N(Si)(Si), which leaves", "length_ang": 1.741, "bond_order": 0.73, "charge": -1.33, "hydrogen_bonds_accepted": 0}, {"atoms": "Si2–N1", "group": "NH₂", "length_ang": 1.736, "bond_order": 0.77, "charge": -1.01, "hydrogen_bonds_accepted": 1, "angle_from_the_leaving_atom": 124}, {"atoms": "Si2–F3", "group": "F", "length_ang": 1.654, "bond_order": 0.57, "charge": -0.58, "hydrogen_bonds_accepted": 1, "angle_from_the_leaving_atom": 117}, {"atoms": "Si2–F4", "group": "F", "length_ang": 1.705, "bond_order": 0.49, "charge": -0.63, "hydrogen_bonds_accepted": 0, "angle_from_the_leaving_atom": 92}, {"atoms": "Si2–O12", "group": "O(P)", "length_ang": 1.865, "bond_order": 0.42, "charge": -0.96, "hydrogen_bonds_accepted": 0, "angle_from_the_leaving_atom": 88}]}, {"point": "saddle 2", "what": "Between the two ends of its descents, H25 moves from O10 to O13 and H27 moves from O13 to N1.", "unstable_mode_per_cm": "603i", "that_mode_mostly_changes": ["O13–H25", "O10–H25"], "free_energy_at_25_C_kJ_per_mol": {"ωB97M-V": 23.4, "PBE0-D3(BJ)": 17.7, "r²SCAN-D4": 12.4, "LC-ωPBE-D3(BJ)": 18.3, "ωB97M-V in C-PCM": 24.8}, "energy_without_thermal_terms_by_ωB97M-V_kJ_per_mol": -44.4, "note": "By ωB97M-V, with the thermal terms, it lies under a neighbouring minimum, and so is no barrier from that side.", "centre": "Si2", "centre's_charge": 1.88, "centre's_neighbours": [{"atoms": "Si2–N5", "group": "N(Si)(Si), which leaves", "length_ang": 1.74, "bond_order": 0.74, "charge": -1.33, "hydrogen_bonds_accepted": 0}, {"atoms": "Si2–N1", "group": "NH₂", "length_ang": 1.747, "bond_order": 0.74, "charge": -1.0, "hydrogen_bonds_accepted": 1, "angle_from_the_leaving_atom": 123}, {"atoms": "Si2–F3", "group": "F", "length_ang": 1.655, "bond_order": 0.57, "charge": -0.58, "hydrogen_bonds_accepted": 1, "angle_from_the_leaving_atom": 118}, {"atoms": "Si2–F4", "group": "F", "length_ang": 1.708, "bond_order": 0.49, "charge": -0.63, "hydrogen_bonds_accepted": 0, "angle_from_the_leaving_atom": 92}, {"atoms": "Si2–O12", "group": "O(P)", "length_ang": 1.845, "bond_order": 0.43, "charge": -0.96, "hydrogen_bonds_accepted": 0, "angle_from_the_leaving_atom": 89}], "other_changing_bonds": [{"atoms": "N1–H27", "length_ang": 1.709, "bond_order": 0.15}, {"atoms": "O10–H25", "length_ang": 1.168, "bond_order": 0.46}, {"atoms": "O13–H25", "length_ang": 1.254, "bond_order": 0.37}, {"atoms": "O13–H27", "length_ang": 1.021, "bond_order": 0.68}]}, {"point": "intermediate 2", "what": "an adduct", "molecules": "Si₃H₁₁PN₂O₄F₂ + 3 H₂O", "free_energy_at_25_C_kJ_per_mol": {"ωB97M-V": -18.4, "PBE0-D3(BJ)": -18.5, "r²SCAN-D4": -23.6, "LC-ωPBE-D3(BJ)": -19.9, "ωB97M-V in C-PCM": -16.1}, "energy_without_thermal_terms_by_ωB97M-V_kJ_per_mol": -100.7, "centre": "Si2", "centre's_charge": 1.9, "centre's_neighbours": [{"atoms": "Si2–N5", "group": "N(Si)(Si), which leaves", "length_ang": 1.723, "bond_order": 0.79, "charge": -1.31, "hydrogen_bonds_accepted": 0}, {"atoms": "Si2–N1", "group": "NH₃", "length_ang": 1.865, "bond_order": 0.53, "charge": -0.78, "hydrogen_bonds_accepted": 0, "angle_from_the_leaving_atom": 122}, {"atoms": "Si2–F3", "group": "F", "length_ang": 1.694, "bond_order": 0.5, "charge": -0.62, "hydrogen_bonds_accepted": 0, "angle_from_the_leaving_atom": 94}, {"atoms": "Si2–F4", "group": "F", "length_ang": 1.718, "bond_order": 0.47, "charge": -0.6, "hydrogen_bonds_accepted": 1, "angle_from_the_leaving_atom": 93}, {"atoms": "Si2–O11", "group": "O(P)", "length_ang": 1.68, "bond_order": 0.65, "charge": -0.97, "hydrogen_bonds_accepted": 0, "angle_from_the_leaving_atom": 123}]}, {"point": "saddle 3", "what": "Between the two ends of its descents, Si2–O13 forms.", "unstable_mode_per_cm": "78i", "that_mode_mostly_changes": ["Si2–O13"], "free_energy_at_25_C_kJ_per_mol": {"ωB97M-V": -14.2, "PBE0-D3(BJ)": -8.9, "r²SCAN-D4": -16.5, "LC-ωPBE-D3(BJ)": -15.7, "ωB97M-V in C-PCM": -10.5}, "energy_without_thermal_terms_by_ωB97M-V_kJ_per_mol": -84.9, "centre": "Si2", "centre's_charge": 1.89, "centre's_neighbours": [{"atoms": "Si2–N5", "group": "N(Si)(Si), which leaves", "length_ang": 1.733, "bond_order": 0.71, "charge": -1.34, "hydrogen_bonds_accepted": 0}, {"atoms": "Si2–N1", "group": "NH₃", "length_ang": 1.904, "bond_order": 0.5, "charge": -0.76, "hydrogen_bonds_accepted": 0, "angle_from_the_leaving_atom": 104}, {"atoms": "Si2–F3", "group": "F", "length_ang": 1.686, "bond_order": 0.52, "charge": -0.6, "hydrogen_bonds_accepted": 1, "angle_from_the_leaving_atom": 100}, {"atoms": "Si2–F4", "group": "F", "length_ang": 1.67, "bond_order": 0.54, "charge": -0.61, "hydrogen_bonds_accepted": 0, "angle_from_the_leaving_atom": 100}, {"atoms": "Si2–O11", "group": "O(P)", "length_ang": 1.708, "bond_order": 0.61, "charge": -0.96, "hydrogen_bonds_accepted": 0, "angle_from_the_leaving_atom": 107}, {"atoms": "Si2–O13", "group": "OH₂", "length_ang": 2.816, "bond_order": 0.08, "charge": -0.79, "hydrogen_bonds_accepted": 0, "angle_from_the_leaving_atom": 175}]}, {"point": "intermediate 3", "what": "an adduct", "molecules": "Si₃H₁₃PN₂O₅F₂ + 2 H₂O", "free_energy_at_25_C_kJ_per_mol": {"ωB97M-V": -25.3, "PBE0-D3(BJ)": -21.1, "r²SCAN-D4": -29.3, "LC-ωPBE-D3(BJ)": -29.1, "ωB97M-V in C-PCM": -20.9}, "energy_without_thermal_terms_by_ωB97M-V_kJ_per_mol": -107.8, "centre": "Si2", "centre's_charge": 1.85, "centre's_neighbours": [{"atoms": "Si2–N5", "group": "N(Si)(Si), which leaves", "length_ang": 1.8, "bond_order": 0.63, "charge": -1.33, "hydrogen_bonds_accepted": 0}, {"atoms": "Si2–N1", "group": "NH₃", "length_ang": 1.952, "bond_order": 0.45, "charge": -0.76, "hydrogen_bonds_accepted": 0, "angle_from_the_leaving_atom": 92}, {"atoms": "Si2–F3", "group": "F", "length_ang": 1.685, "bond_order": 0.51, "charge": -0.62, "hydrogen_bonds_accepted": 0, "angle_from_the_leaving_atom": 94}, {"atoms": "Si2–F4", "group": "F", "length_ang": 1.682, "bond_order": 0.51, "charge": -0.62, "hydrogen_bonds_accepted": 0, "angle_from_the_leaving_atom": 95}, {"atoms": "Si2–O11", "group": "O(P)", "length_ang": 1.774, "bond_order": 0.52, "charge": -0.96, "hydrogen_bonds_accepted": 0, "angle_from_the_leaving_atom": 97}, {"atoms": "Si2–O13", "group": "OH₂", "length_ang": 1.922, "bond_order": 0.4, "charge": -0.69, "hydrogen_bonds_accepted": 0, "angle_from_the_leaving_atom": 176}]}, {"point": "saddle 4", "what": "Between the two ends of its descents, H28 moves from O12 to N5.", "unstable_mode_per_cm": "794i", "that_mode_mostly_changes": ["N5–H28", "O12–H28"], "free_energy_at_25_C_kJ_per_mol": {"ωB97M-V": -16.0, "PBE0-D3(BJ)": -18.4, "r²SCAN-D4": -28.4, "LC-ωPBE-D3(BJ)": -26.7, "ωB97M-V in C-PCM": -15.5}, "energy_without_thermal_terms_by_ωB97M-V_kJ_per_mol": -88.3, "centre": "Si2", "centre's_charge": 1.86, "centre's_neighbours": [{"atoms": "Si2–N5", "group": "N(Si)(Si), which leaves", "length_ang": 1.889, "bond_order": 0.55, "charge": -1.23, "hydrogen_bonds_accepted": 1}, {"atoms": "Si2–N1", "group": "NH₃", "length_ang": 1.942, "bond_order": 0.46, "charge": -0.75, "hydrogen_bonds_accepted": 0, "angle_from_the_leaving_atom": 179}, {"atoms": "Si2–F3", "group": "F", "length_ang": 1.686, "bond_order": 0.51, "charge": -0.64, "hydrogen_bonds_accepted": 0, "angle_from_the_leaving_atom": 93}, {"atoms": "Si2–F4", "group": "F", "length_ang": 1.686, "bond_order": 0.51, "charge": -0.61, "hydrogen_bonds_accepted": 0, "angle_from_the_leaving_atom": 92}, {"atoms": "Si2–O10", "group": "O(P)", "length_ang": 1.761, "bond_order": 0.53, "charge": -0.99, "hydrogen_bonds_accepted": 0, "angle_from_the_leaving_atom": 94}, {"atoms": "Si2–O13", "group": "OH₂", "length_ang": 1.832, "bond_order": 0.44, "charge": -0.71, "hydrogen_bonds_accepted": 0, "angle_from_the_leaving_atom": 92}], "other_changing_bonds": [{"atoms": "N5–H28", "length_ang": 1.372, "bond_order": 0.34}, {"atoms": "O12–H28", "length_ang": 1.154, "bond_order": 0.48}]}, {"point": "intermediate 4", "what": "an adduct", "molecules": "Si₃H₁₃PN₂O₅F₂ + 2 H₂O", "free_energy_at_25_C_kJ_per_mol": {"ωB97M-V": -25.9, "PBE0-D3(BJ)": -24.5, "r²SCAN-D4": -32.3, "LC-ωPBE-D3(BJ)": -35.9, "ωB97M-V in C-PCM": -19.1}, "energy_without_thermal_terms_by_ωB97M-V_kJ_per_mol": -108.8, "centre": "Si2", "centre's_charge": 1.87, "centre's_neighbours": [{"atoms": "Si2–N5", "group": "NH(Si)(Si), which leaves", "length_ang": 1.96, "bond_order": 0.47, "charge": -1.1, "hydrogen_bonds_accepted": 0}, {"atoms": "Si2–N1", "group": "NH₃", "length_ang": 1.924, "bond_order": 0.48, "charge": -0.75, "hydrogen_bonds_accepted": 0, "angle_from_the_leaving_atom": 178}, {"atoms": "Si2–F3", "group": "F", "length_ang": 1.681, "bond_order": 0.52, "charge": -0.63, "hydrogen_bonds_accepted": 0, "angle_from_the_leaving_atom": 90}, {"atoms": "Si2–F4", "group": "F", "length_ang": 1.684, "bond_order": 0.52, "charge": -0.61, "hydrogen_bonds_accepted": 0, "angle_from_the_leaving_atom": 89}, {"atoms": "Si2–O10", "group": "O(P)", "length_ang": 1.721, "bond_order": 0.57, "charge": -1.0, "hydrogen_bonds_accepted": 0, "angle_from_the_leaving_atom": 93}, {"atoms": "Si2–O13", "group": "OH₂", "length_ang": 1.819, "bond_order": 0.45, "charge": -0.71, "hydrogen_bonds_accepted": 0, "angle_from_the_leaving_atom": 91}], "imaginary_modes_counted_as_real_per_cm": ["30i"]}, {"point": "saddle 5", "what": "Between the two ends of its descents, H29 moves from O13 to O14.", "unstable_mode_per_cm": "538i", "that_mode_mostly_changes": ["O14–H29", "O13–H29"], "free_energy_at_25_C_kJ_per_mol": {"ωB97M-V": -19.4, "PBE0-D3(BJ)": -18.6, "r²SCAN-D4": -27.7, "LC-ωPBE-D3(BJ)": -29.4, "ωB97M-V in C-PCM": -4.9}, "energy_without_thermal_terms_by_ωB97M-V_kJ_per_mol": -108.1, "centre": "Si2", "centre's_charge": 1.87, "centre's_neighbours": [{"atoms": "Si2–N5", "group": "NH(Si)(Si), which leaves", "length_ang": 1.963, "bond_order": 0.45, "charge": -1.07, "hydrogen_bonds_accepted": 0}, {"atoms": "Si2–N1", "group": "NH₃", "length_ang": 1.92, "bond_order": 0.49, "charge": -0.76, "hydrogen_bonds_accepted": 0, "angle_from_the_leaving_atom": 178}, {"atoms": "Si2–F3", "group": "F", "length_ang": 1.689, "bond_order": 0.51, "charge": -0.61, "hydrogen_bonds_accepted": 0, "angle_from_the_leaving_atom": 90}, {"atoms": "Si2–F4", "group": "F", "length_ang": 1.688, "bond_order": 0.52, "charge": -0.63, "hydrogen_bonds_accepted": 0, "angle_from_the_leaving_atom": 88}, {"atoms": "Si2–O8", "group": "O(P)", "length_ang": 1.725, "bond_order": 0.55, "charge": -0.99, "hydrogen_bonds_accepted": 0, "angle_from_the_leaving_atom": 88}, {"atoms": "Si2–O13", "group": "OH₂", "length_ang": 1.804, "bond_order": 0.49, "charge": -0.77, "hydrogen_bonds_accepted": 0, "angle_from_the_leaving_atom": 90}], "other_changing_bonds": [{"atoms": "O13–H29", "length_ang": 1.184, "bond_order": 0.44}, {"atoms": "O14–H29", "length_ang": 1.235, "bond_order": 0.4}]}, {"point": "intermediate 5", "what": "an adduct", "molecules": "Si₃H₁₃PN₂O₅F₂ + 2 H₂O", "free_energy_at_25_C_kJ_per_mol": {"ωB97M-V": -34.7, "PBE0-D3(BJ)": -30.8, "r²SCAN-D4": -38.2, "LC-ωPBE-D3(BJ)": -42.2, "ωB97M-V in C-PCM": -29.7}, "energy_without_thermal_terms_by_ωB97M-V_kJ_per_mol": -128.4, "centre": "Si2", "centre's_charge": 1.86, "centre's_neighbours": [{"atoms": "Si2–N5", "group": "NH(Si)(Si), which leaves", "length_ang": 1.968, "bond_order": 0.45, "charge": -1.08, "hydrogen_bonds_accepted": 0}, {"atoms": "Si2–N1", "group": "NH₃", "length_ang": 1.927, "bond_order": 0.48, "charge": -0.75, "hydrogen_bonds_accepted": 0, "angle_from_the_leaving_atom": 175}, {"atoms": "Si2–F3", "group": "F", "length_ang": 1.709, "bond_order": 0.49, "charge": -0.6, "hydrogen_bonds_accepted": 1, "angle_from_the_leaving_atom": 88}, {"atoms": "Si2–F4", "group": "F", "length_ang": 1.695, "bond_order": 0.51, "charge": -0.64, "hydrogen_bonds_accepted": 0, "angle_from_the_leaving_atom": 89}, {"atoms": "Si2–O8", "group": "O(P)", "length_ang": 1.759, "bond_order": 0.52, "charge": -0.98, "hydrogen_bonds_accepted": 0, "angle_from_the_leaving_atom": 87}, {"atoms": "Si2–O13", "group": "OH", "length_ang": 1.735, "bond_order": 0.57, "charge": -0.87, "hydrogen_bonds_accepted": 1, "angle_from_the_leaving_atom": 92}]}, {"point": "saddle 6", "what": "Between the two ends of its descents, Si2–N5 breaks.", "unstable_mode_per_cm": "103i", "that_mode_mostly_changes": ["Si2–N5"], "free_energy_at_25_C_kJ_per_mol": {"ωB97M-V": -17.6, "PBE0-D3(BJ)": -11.9, "r²SCAN-D4": -22.8, "LC-ωPBE-D3(BJ)": -18.3, "ωB97M-V in C-PCM": -12.9}, "energy_without_thermal_terms_by_ωB97M-V_kJ_per_mol": -101.6, "centre": "Si2", "centre's_charge": 1.92, "centre's_neighbours": [{"atoms": "Si2–N5", "group": "NH(Si)(Si), which leaves", "length_ang": 2.572, "bond_order": 0.16, "charge": -1.14, "hydrogen_bonds_accepted": 0}, {"atoms": "Si2–N1", "group": "NH₃", "length_ang": 1.92, "bond_order": 0.48, "charge": -0.76, "hydrogen_bonds_accepted": 0, "angle_from_the_leaving_atom": 87}, {"atoms": "Si2–F3", "group": "F", "length_ang": 1.684, "bond_order": 0.53, "charge": -0.58, "hydrogen_bonds_accepted": 1, "angle_from_the_leaving_atom": 83}, {"atoms": "Si2–F4", "group": "F", "length_ang": 1.654, "bond_order": 0.56, "charge": -0.61, "hydrogen_bonds_accepted": 0, "angle_from_the_leaving_atom": 77}, {"atoms": "Si2–O8", "group": "O(P)", "length_ang": 1.69, "bond_order": 0.6, "charge": -0.97, "hydrogen_bonds_accepted": 0, "angle_from_the_leaving_atom": 174}, {"atoms": "Si2–O13", "group": "OH", "length_ang": 1.688, "bond_order": 0.65, "charge": -0.87, "hydrogen_bonds_accepted": 1, "angle_from_the_leaving_atom": 82}]}, {"point": "the products' complex", "molecules": "SiH₆PNO₅F₂ + Si₂H₇N + 2 H₂O", "free_energy_at_25_C_kJ_per_mol": {"ωB97M-V": -47.2, "PBE0-D3(BJ)": -49.1, "r²SCAN-D4": -56.4, "LC-ωPBE-D3(BJ)": -50.8, "ωB97M-V in C-PCM": -45.8}, "energy_without_thermal_terms_by_ωB97M-V_kJ_per_mol": -123.7, "centre": "Si2", "centre's_charge": 1.97, "centre's_neighbours": [{"atoms": "Si2–N5", "group": "NH(Si)(Si), which leaves", "length_ang": 4.096, "bond_order": 0, "charge": -1.19, "hydrogen_bonds_accepted": 1}, {"atoms": "Si2–N1", "group": "NH₃", "length_ang": 1.928, "bond_order": 0.46, "charge": -0.76, "hydrogen_bonds_accepted": 0}, {"atoms": "Si2–F3", "group": "F", "length_ang": 1.695, "bond_order": 0.53, "charge": -0.6, "hydrogen_bonds_accepted": 1}, {"atoms": "Si2–F4", "group": "F", "length_ang": 1.625, "bond_order": 0.61, "charge": -0.59, "hydrogen_bonds_accepted": 0}, {"atoms": "Si2–O8", "group": "O(P)", "length_ang": 1.667, "bond_order": 0.63, "charge": -0.98, "hydrogen_bonds_accepted": 0}, {"atoms": "Si2–O13", "group": "OH", "length_ang": 1.657, "bond_order": 0.73, "charge": -0.89, "hydrogen_bonds_accepted": 1}]}], "barrier": {"at_25_C_kJ_per_mol": {"ωB97M-V": 37.8, "PBE0-D3(BJ)": 37.6, "r²SCAN-D4": 32.3, "LC-ωPBE-D3(BJ)": 35.5, "ωB97M-V in C-PCM": 40.4}, "range_over_the_methods_kJ_per_mol": 8.1, "that_range_as_percent_of_ωB97M-V's_barrier": 21, "by_ωB97M-V_it_runs": "from the separate reactants to saddle 1", "its_parts_by_ωB97M-V_kJ_per_mol": {"energy_in_a_vacuum": -128.3, "the_continuum": 92.8, "zero_point_energy": 10.2, "thermal_enthalpy": -5.0, "minus_T_times_entropy": 68.1}, "the_same_rise_by_the_structures'_B3LYP-D4_kJ_per_mol": 45.6}, "rates": [{"celsius": 25, "barrier_by_ωB97M-V_kJ_per_mol": 37.8, "log10_of_the_rate_per_second_with_1_mol_per_L_of_etchant": {"ωB97M-V": 6.2, "PBE0-D3(BJ)": 6.2, "r²SCAN-D4": 7.1, "LC-ωPBE-D3(BJ)": 6.6, "ωB97M-V in C-PCM": 5.7}, "log10_of_the_dilute_rate_constant_from_the_separate_reactants_by_ωB97M-V_L_per_mol_s": 6.2}, {"celsius": 80, "barrier_by_ωB97M-V_kJ_per_mol": 50.1, "log10_of_the_rate_per_second_with_1_mol_per_L_of_etchant": {"ωB97M-V": 5.4, "PBE0-D3(BJ)": 5.5, "r²SCAN-D4": 6.3, "LC-ωPBE-D3(BJ)": 5.8, "ωB97M-V in C-PCM": 5.1}}, {"celsius": 160, "barrier_by_ωB97M-V_kJ_per_mol": 68.1, "log10_of_the_rate_per_second_with_1_mol_per_L_of_etchant": {"ωB97M-V": 4.7, "PBE0-D3(BJ)": 4.8, "r²SCAN-D4": 5.4, "LC-ωPBE-D3(BJ)": 5.0, "ωB97M-V in C-PCM": 4.4}}], "another_path": {"mechanism": "associative: the centre takes a new group, and the bond breaks afterwards", "points": ["the reactants' complex", {"point": "saddle 7", "what": "Between the two ends of its descents, Si2–O8 forms and H24 moves from O8 to O13.", "unstable_mode_per_cm": "83i", "that_mode_mostly_changes": ["Si2–O8"], "free_energy_at_25_C_kJ_per_mol": {"ωB97M-V": 53.1, "PBE0-D3(BJ)": 52.5, "r²SCAN-D4": 47.4, "LC-ωPBE-D3(BJ)": 51.3, "ωB97M-V in C-PCM": 61.6}, "energy_without_thermal_terms_by_ωB97M-V_kJ_per_mol": -26.8, "centre": "Si2", "centre's_charge": 1.94, "centre's_neighbours": [{"atoms": "Si2–N5", "group": "N(Si)(Si), which leaves", "length_ang": 1.69, "bond_order": 0.82, "charge": -1.33, "hydrogen_bonds_accepted": 0}, {"atoms": "Si2–N1", "group": "NH₃", "length_ang": 1.808, "bond_order": 0.6, "charge": -0.81, "hydrogen_bonds_accepted": 0, "angle_from_the_leaving_atom": 120}, {"atoms": "Si2–F3", "group": "F", "length_ang": 1.601, "bond_order": 0.66, "charge": -0.56, "hydrogen_bonds_accepted": 0, "angle_from_the_leaving_atom": 121}, {"atoms": "Si2–F4", "group": "F", "length_ang": 1.643, "bond_order": 0.57, "charge": -0.6, "hydrogen_bonds_accepted": 0, "angle_from_the_leaving_atom": 101}, {"atoms": "Si2–O8", "group": "OH(P)", "length_ang": 2.196, "bond_order": 0.24, "charge": -0.84, "hydrogen_bonds_accepted": 0, "angle_from_the_leaving_atom": 87}], "other_changing_bonds": [{"atoms": "O8–H24", "length_ang": 1.038, "bond_order": 0.63}, {"atoms": "O13–H24", "length_ang": 1.504, "bond_order": 0.2}]}, "intermediate 2", "saddle 3", "intermediate 3", "saddle 4", "intermediate 4", "saddle 5", "intermediate 5", "saddle 6", "the products' complex"], "barrier_at_25_C_kJ_per_mol": {"ωB97M-V": 53.1, "PBE0-D3(BJ)": 52.5, "r²SCAN-D4": 47.4, "LC-ωPBE-D3(BJ)": 51.3, "ωB97M-V in C-PCM": 61.6}}, "net_reaction": {"about": "That bond's reaction with the neutral reagent, between separate molecules in the continuum with no explicit water, each at 1 mol/L but for water, which is pure. Against eight measured equilibria, ωB97M-V's net reactions are 28 kJ/mol (109%) too favourable for the four in which HF replaces a borate's OH, and 6 (47%) off on average for the rest.", "smiles": "N[Si](F)(F)N([SiH3])[SiH3] + O=P(O)(O)O >> N[Si](F)(F)OP(=O)(O)O + [SiH3]N[SiH3]", "free_energy_at_25_C_kJ_per_mol": {"ωB97M-V": -27.3, "PBE0-D3(BJ)": -25.4, "r²SCAN-D4": -30.2, "LC-ωPBE-D3(BJ)": -24.3, "CCSD(T)": -29.4, "ωB97M-V in C-PCM": -30.3}, "energy_without_thermal_terms_by_ωB97M-V_kJ_per_mol": -20.5}, "other_saddles_or_held_points": {"about": "These are the structures' own B3LYP-D4 energies, with no thermal terms, above the reactants' complex. None is on the paths above.", "list": [{"between": ["the products' complex", "intermediate 4"], "is_a_saddle": true, "energy_kJ_per_mol": -11.7, "changing_bonds_ang": ["Si–N 2.87"]}, {"between": ["intermediate 2", "an adduct"], "is_a_saddle": true, "energy_kJ_per_mol": 19.3, "changing_bonds_ang": ["O–H 1.23", "O–H 1.19"]}]}, "starts_in_the_search": 9313, "series": ["Si–N(SiH₃)₂, with NH₂ or F on the centre, in which what changes is the number of F groups on the centre", "Si(NH₂)F₂–N(SiH₃)₂ with each etchant"], "structures_ang": {"the separate cluster": ["N 1.735 1.471 -0.707", "Si 0.326 1.342 0.193", "F 0.452 1.795 1.737", "F -0.692 2.445 -0.391", "N -0.315 -0.230 0.157", "Si -1.493 -0.810 1.329", "Si 0.149 -1.332 -1.137", "H 2.007 2.350 -1.144", "H 2.539 0.867 -0.544", "H -1.907 0.328 2.180", "H -2.674 -1.357 0.619", "H -0.908 -1.881 2.170", "H 1.595 -1.646 -1.083", "H -0.629 -2.575 -0.913", "H -0.184 -0.768 -2.466"], "the reactants' complex": ["N 0.195 1.323 1.073", "Si 1.709 1.853 0.495", "F 1.793 3.458 0.450", "F 2.808 1.450 1.594", "N 2.129 1.185 -1.000", "Si 3.224 -0.193 -1.106", "Si 1.434 1.790 -2.501", "O 0.849 -3.435 0.406", "P -0.111 -2.314 0.351", "O -1.591 -2.858 0.401", "O 0.025 -1.307 1.562", "O 0.058 -1.467 -0.964", "O -3.350 -0.897 0.571", "O -2.307 -0.422 3.019", "O -1.673 0.485 -1.093", "H -0.153 1.749 1.934", "H 0.154 -0.311 1.349", "H 4.635 0.263 -1.073", "H 2.964 -0.854 -2.405", "H 2.990 -1.118 0.021", "H 0.705 0.709 -3.201", "H 0.504 2.888 -2.151", "H 2.507 2.296 -3.390", "H -2.646 -0.977 3.737", "H -2.315 -2.158 0.431", "H -2.023 0.745 -1.959", "H -2.426 0.090 -0.592", "H -3.156 -0.652 1.514", "H -0.596 -0.703 -1.087", "H -1.480 -0.857 2.730", "H -4.301 -1.075 0.514", "H -0.557 1.315 0.371"], "saddle 1": ["N -2.347 -0.881 0.056", "Si -0.970 -1.013 1.073", "F -0.884 -0.072 2.387", "F -1.486 -2.383 1.862", "N 0.558 -1.600 0.549", "Si 2.023 -0.654 0.627", "Si 0.701 -3.284 0.104", "O -1.734 1.992 -1.707", "P -0.311 1.438 -1.272", "O 0.017 0.413 -2.388", "O 0.723 2.573 -1.437", "O -0.358 0.883 0.127", "O -1.628 -1.514 -2.588", "O 0.044 2.820 2.155", "O 2.064 3.409 0.500", "H -3.148 -1.445 0.341", "H -2.664 0.040 -0.239", "H 1.987 0.309 1.748", "H 2.343 0.060 -0.630", "H 3.129 -1.617 0.876", "H 1.814 -3.408 -0.870", "H -0.554 -3.739 -0.540", "H 0.998 -4.167 1.259", "H -2.154 2.601 -1.074", "H -0.624 -0.389 -2.515", "H 1.309 2.887 -0.620", "H -1.949 -1.471 -1.645", "H -1.205 -2.382 -2.684", "H -0.204 2.057 1.590", "H 0.234 2.441 3.026", "H 1.432 3.237 1.250", "H 2.843 2.860 0.678"], "intermediate 1": ["N -2.111 -0.862 -0.021", "Si -0.618 -0.922 0.863", "F -0.397 0.114 2.134", "F -1.226 -2.109 1.925", "N 0.732 -1.921 0.406", "Si 2.160 -1.247 -0.338", "Si 0.630 -3.638 0.710", "O -1.347 2.438 -0.714", "P -0.150 1.551 -1.200", "O -0.492 1.054 -2.615", "O 1.125 2.420 -1.350", "O 0.088 0.429 -0.212", "O -1.423 -1.274 -2.688", "O -0.839 2.876 1.823", "O 1.630 3.691 0.804", "H -2.880 -1.398 0.378", "H -2.467 0.042 -0.330", "H 2.690 -0.074 0.397", "H 1.986 -0.888 -1.767", "H 3.210 -2.297 -0.282", "H 1.685 -4.301 -0.098", "H -0.671 -4.198 0.272", "H 0.864 -4.010 2.128", "H -1.277 2.690 0.263", "H -0.864 0.067 -2.698", "H 1.392 2.943 -0.496", "H -1.718 -1.336 -1.732", "H -0.717 -1.933 -2.789", "H -0.748 1.962 2.161", "H -1.434 3.337 2.435", "H 0.821 3.491 1.330", "H 2.366 3.302 1.303"], "saddle 2": ["N -2.121 -0.899 -0.102", "Si -0.644 -0.916 0.831", "F -0.499 0.111 2.121", "F -1.258 -2.124 1.872", "N 0.732 -1.894 0.409", "Si 2.145 -1.197 -0.344", "Si 0.674 -3.604 0.764", "O -1.352 2.476 -0.706", "P -0.187 1.555 -1.219", "O -0.560 1.050 -2.605", "O 1.113 2.399 -1.366", "O 0.049 0.445 -0.204", "O -1.432 -1.205 -2.694", "O -0.796 2.883 1.837", "O 1.702 3.586 0.829", "H -2.870 -1.481 0.271", "H -2.516 0.012 -0.338", "H 2.663 -0.017 0.387", "H 1.953 -0.843 -1.772", "H 3.212 -2.231 -0.296", "H 1.778 -4.257 0.015", "H -0.591 -4.224 0.300", "H 0.871 -3.924 2.200", "H -1.258 2.722 0.268", "H -0.953 -0.046 -2.702", "H 1.410 2.879 -0.505", "H -1.733 -1.285 -1.721", "H -0.715 -1.851 -2.816", "H -0.750 1.961 2.159", "H -1.361 3.364 2.461", "H 0.883 3.415 1.349", "H 2.414 3.140 1.314"], "intermediate 2": ["N -2.082 -0.282 0.045", "Si -0.343 -0.951 0.137", "F -0.694 -1.782 -1.297", "F -0.167 0.042 1.527", "N 0.025 -2.388 1.015", "Si 0.377 -2.295 2.732", "Si 0.058 -3.922 0.162", "O 0.189 1.010 -2.814", "P 1.372 0.290 -2.062", "O 1.869 -0.874 -2.822", "O 0.827 -0.009 -0.616", "O 2.523 1.327 -1.827", "O -1.493 2.237 -1.227", "O -0.128 2.773 1.065", "O 2.043 3.440 -0.442", "H -2.496 -0.106 0.968", "H -2.718 -0.895 -0.475", "H 0.631 -3.676 3.208", "H -0.764 -1.755 3.509", "H 1.588 -1.489 3.020", "H -1.280 -4.319 -0.338", "H 0.503 -4.956 1.128", "H 1.019 -3.914 -0.965", "H 1.761 4.172 -1.013", "H -2.086 2.921 -1.572", "H -0.435 3.322 1.802", "H -2.076 0.636 -0.451", "H -1.062 2.610 -0.418", "H 1.270 3.253 0.145", "H 2.302 2.167 -1.286", "H -0.095 1.854 1.402", "H -0.438 1.558 -2.242"], "saddle 3": ["N 1.824 0.925 -2.062", "Si 0.769 0.065 -0.730", "F 0.362 1.636 -0.273", "F 1.716 -1.276 -1.035", "N -0.680 -0.386 -1.569", "Si -0.919 -2.064 -1.975", "Si -1.908 0.808 -1.899", "O -0.989 0.609 2.533", "P 0.466 0.038 2.345", "O 0.482 -1.255 3.229", "O 0.608 -0.475 0.882", "O 1.542 0.989 2.736", "O 3.132 1.009 0.476", "O -0.917 -3.242 2.296", "O -1.302 3.005 1.548", "H 1.347 1.725 -2.491", "H 2.683 1.285 -1.628", "H -0.674 -2.941 -0.802", "H -0.035 -2.513 -3.079", "H -2.327 -2.247 -2.401", "H -2.900 0.216 -2.827", "H -1.318 2.006 -2.545", "H -2.620 1.246 -0.673", "H -0.783 2.863 0.736", "H 3.772 0.287 0.565", "H -0.080 -2.026 2.882", "H 2.104 0.287 -2.814", "H 2.705 1.075 1.361", "H -2.208 3.168 1.241", "H -0.836 -3.238 1.327", "H -1.867 -3.127 2.464", "H -1.148 1.546 2.180"], "intermediate 3": ["N -2.290 -1.328 1.318", "Si -0.610 -0.628 0.612", "F -0.851 -1.552 -0.776", "F -0.332 0.033 2.134", "N -1.420 0.835 -0.053", "Si -1.276 2.327 0.807", "Si -2.308 0.728 -1.530", "O 1.269 0.859 -2.176", "P 1.928 -0.146 -1.122", "O 2.241 -1.468 -1.730", "O 1.039 -0.182 0.130", "O 3.244 0.604 -0.728", "O 0.138 -2.240 1.344", "O 1.501 -3.624 -0.336", "O 2.948 2.848 0.551", "H -2.155 -2.076 2.004", "H -2.888 -1.714 0.581", "H -1.807 3.429 -0.036", "H 0.134 2.668 1.131", "H -2.032 2.347 2.087", "H -1.443 0.479 -2.721", "H -3.014 2.010 -1.778", "H -3.325 -0.355 -1.507", "H 3.078 3.617 -0.028", "H 0.689 -2.821 0.704", "H 1.853 -2.882 -0.899", "H -2.830 -0.591 1.779", "H 0.675 -2.094 2.139", "H 2.018 2.907 0.834", "H 3.126 1.487 -0.241", "H 2.280 -4.042 0.063", "H 0.422 0.564 -2.560"], "saddle 4": ["N 1.334 -2.198 0.390", "Si 0.091 -0.909 -0.365", "F 0.944 -1.039 -1.813", "F -0.908 -2.210 -0.754", "N -1.139 0.324 -1.097", "Si -0.494 1.915 -1.537", "Si -2.325 -0.406 -2.197", "O -1.111 0.731 3.201", "P -1.667 -0.035 2.046", "O -0.555 -0.790 1.269", "O -2.723 -1.128 2.542", "O -2.454 0.784 0.998", "O 1.253 0.437 0.075", "O 1.411 1.419 2.452", "O 3.587 0.613 -1.058", "H 2.072 -1.764 0.952", "H 0.853 -2.864 1.001", "H 0.742 1.831 -2.346", "H -0.261 2.725 -0.323", "H -1.524 2.605 -2.352", "H -3.301 -1.214 -1.437", "H -1.694 -1.216 -3.263", "H -3.068 0.701 -2.849", "H 1.327 0.800 1.028", "H 3.547 0.395 -2.004", "H 2.147 0.508 -0.391", "H 1.801 -2.744 -0.341", "H -1.924 0.633 -0.015", "H 2.056 0.944 2.999", "H 0.524 1.209 2.845", "H -2.478 -1.573 3.371", "H 3.939 1.517 -1.026"], "intermediate 4": ["N 1.490 -2.074 0.768", "Si 0.213 -0.967 -0.150", "F 1.108 -1.149 -1.561", "F -0.693 -2.347 -0.481", "N -1.102 0.104 -1.133", "Si -0.558 1.758 -1.623", "Si -1.999 -0.853 -2.384", "O -1.319 0.923 3.126", "P -1.794 -0.033 2.068", "O -0.550 -0.691 1.368", "O -2.490 -1.245 2.874", "O -2.737 0.487 1.011", "O 1.230 0.509 0.161", "O 1.133 1.721 2.411", "O 3.565 0.786 -0.939", "H 1.026 -2.717 1.417", "H 2.038 -2.648 0.119", "H 0.691 1.660 -2.399", "H -0.426 2.592 -0.415", "H -1.628 2.317 -2.480", "H -3.018 -1.669 -1.699", "H -1.065 -1.657 -3.188", "H -2.673 0.130 -3.262", "H 1.202 1.000 1.065", "H 3.963 1.649 -0.744", "H 2.134 0.620 -0.281", "H 2.162 -1.535 1.323", "H -1.843 0.298 -0.397", "H 0.220 1.496 2.751", "H 1.135 2.682 2.286", "H -2.914 -1.903 2.297", "H 3.501 0.755 -1.908"], "saddle 5": ["N 2.139 1.678 0.333", "Si 0.775 0.939 -0.797", "F 0.150 2.487 -1.052", "F 1.805 1.109 -2.123", "N -0.576 0.190 -2.009", "Si -1.781 -0.897 -1.183", "Si -1.367 1.439 -3.069", "O -0.321 0.633 0.499", "P -0.521 0.919 2.044", "O -1.579 -0.203 2.480", "O -1.164 2.246 2.279", "O 0.812 0.663 2.731", "O 1.464 -0.710 -0.548", "O 1.690 -1.576 1.697", "O -0.677 -2.784 2.279", "H 2.155 2.702 0.291", "H 1.995 1.417 1.323", "H -2.427 -1.633 -2.299", "H -1.111 -1.861 -0.303", "H -2.794 -0.061 -0.519", "H -0.336 2.236 -3.753", "H -2.286 2.237 -2.241", "H -2.145 0.667 -4.066", "H -0.750 -3.335 3.076", "H -1.254 -1.137 2.412", "H 2.231 -0.930 -1.100", "H 3.074 1.357 0.066", "H -0.044 -0.416 -2.651", "H 1.582 -1.178 0.533", "H 1.461 -0.742 2.222", "H 0.917 -2.170 1.873", "H -1.120 -3.285 1.575"], "intermediate 5": ["N 2.299 0.300 -0.356", "Si 0.441 0.395 -0.859", "F 0.445 1.992 -0.248", "F 0.895 1.003 -2.375", "N -1.446 0.646 -1.354", "Si -2.140 -0.803 -2.206", "Si -2.551 1.212 -0.025", "O -0.145 -0.225 0.679", "P 0.140 -0.538 2.169", "O 0.455 -2.070 2.279", "O -0.963 -0.143 3.077", "O 1.524 0.154 2.532", "O 0.452 -1.226 -1.476", "O 1.392 2.741 2.208", "O 1.407 -3.116 0.136", "H 2.800 1.153 -0.623", "H 2.434 0.186 0.656", "H -1.421 -1.038 -3.469", "H -2.178 -1.950 -1.286", "H -3.537 -0.404 -2.519", "H -3.121 0.000 0.594", "H -3.622 1.974 -0.707", "H -1.858 2.072 0.942", "H 0.991 -3.970 -0.061", "H 0.856 -2.513 1.447", "H 0.856 -1.295 -2.352", "H 2.780 -0.482 -0.811", "H -1.420 1.402 -2.054", "H 0.988 2.663 1.318", "H 1.486 1.166 2.520", "H 0.724 3.184 2.755", "H 1.037 -2.473 -0.533"], "saddle 6": ["N 1.458 0.207 -1.687", "Si 0.627 0.197 0.043", "F -0.033 -0.101 1.564", "F 2.153 0.050 0.662", "N 1.020 -2.345 0.044", "Si 0.017 -3.116 -1.186", "Si 0.916 -2.911 1.713", "O 0.552 1.885 0.079", "P -0.300 3.189 0.093", "O -0.311 3.719 1.571", "O 0.236 4.211 -0.836", "O -1.801 2.785 -0.176", "O -0.794 -0.271 -0.738", "O -2.134 1.430 -2.381", "O -0.805 1.869 3.332", "H 2.216 0.898 -1.710", "H 1.880 -0.683 -1.969", "H 0.198 -2.422 -2.479", "H -1.389 -3.085 -0.733", "H 0.417 -4.537 -1.365", "H 1.772 -2.087 2.589", "H 1.375 -4.323 1.806", "H -0.504 -2.861 2.123", "H -1.748 1.786 3.543", "H -0.537 3.029 2.282", "H -1.518 -0.510 -0.140", "H 0.798 0.462 -2.429", "H 2.005 -2.335 -0.248", "H -1.607 0.695 -1.984", "H -1.972 2.343 -1.071", "H -1.601 1.764 -3.120", "H -0.588 1.070 2.809"], "the products' complex": ["N -0.128 -1.017 -1.593", "Si -0.254 -1.813 0.158", "F -0.318 -2.556 1.680", "F 1.151 -2.563 -0.165", "N 1.679 1.510 -1.255", "Si 2.956 1.052 -0.172", "Si 1.816 2.140 -2.862", "O -0.116 -0.289 0.818", "P -0.875 0.966 1.381", "O -0.383 1.141 2.853", "O -0.613 2.170 0.560", "O -2.387 0.563 1.508", "O -1.723 -2.423 -0.306", "O -3.570 -0.299 -0.625", "O -0.225 -1.138 4.065", "H 0.650 -0.339 -1.640", "H 0.014 -1.706 -2.339", "H 2.999 -0.413 0.062", "H 2.771 1.719 1.140", "H 4.257 1.457 -0.762", "H 0.627 1.741 -3.658", "H 3.039 1.570 -3.477", "H 1.912 3.624 -2.908", "H -1.002 -1.338 4.610", "H -0.339 0.274 3.391", "H -2.169 -2.982 0.349", "H -0.973 -0.490 -1.838", "H 0.818 1.781 -0.756", "H -3.409 0.218 -1.431", "H -2.872 0.313 0.648", "H -3.051 -1.124 -0.736", "H -0.279 -1.750 3.303"], "saddle 7": ["N 1.227 -0.958 1.283", "Si 0.080 -1.409 -0.039", "F -1.462 -1.179 0.328", "F 0.122 -3.010 0.324", "N 0.596 -1.439 -1.649", "Si -0.028 -0.379 -2.901", "Si 1.745 -2.679 -2.149", "O -0.059 0.774 -0.231", "P 1.076 1.939 0.001", "O 0.845 2.956 -1.215", "O 2.381 1.219 -0.107", "O 0.721 2.687 1.243", "O -2.414 1.601 0.248", "O 0.018 0.741 3.111", "O -2.769 0.547 2.757", "H 1.966 -0.320 0.915", "H 0.749 -0.408 2.058", "H -0.007 -1.168 -4.157", "H -1.417 0.024 -2.601", "H 0.824 0.816 -3.104", "H 1.072 -3.932 -2.561", "H 2.671 -2.954 -1.027", "H 2.501 -2.131 -3.299", "H -1.022 1.115 -0.050", "H 1.681 -1.775 1.708", "H -3.319 1.021 3.402", "H -2.620 1.285 1.162", "H 1.131 2.619 -2.082", "H 0.226 1.534 2.563", "H -0.957 0.645 3.047", "H -3.134 -0.352 2.727", "H -2.428 2.570 0.298"]}, "run_times": ["search by a learned potential (OrbMol-v2) plus a model of solvation (32 atoms): 1,013 s on 32 vCPUs (AMD EPYC).", "convergence of saddles, with the descents to their ends, by B3LYP-D4 in C-PCM water, in PySCF, 10 runs (32 atoms): 834 to 1,910 s each on 16 vCPUs (AMD EPYC, Intel Xeon).", "relaxation of the lowest candidates by B3LYP-D4 in C-PCM water, in PySCF, 9 runs (32 atoms): 94 to 1,095 s each on 16 vCPUs (AMD EPYC, Intel Xeon).", "vibrations by B3LYP-D4 in C-PCM water, in PySCF, 15 runs (32 atoms): 925 to 1,393 s each on 32 vCPUs (AMD EPYC, Intel Xeon).", "def2-TZVPD single points in PySCF, in four functionals in SMD water, and in ωB97M-V also in C-PCM and a vacuum, 18 runs (32 atoms): 786 to 1,216 s each on 8 vCPUs (AMD EPYC, Intel Xeon).", "search by a learned potential (OrbMol-v2) plus a model of solvation, 4 runs (13 to 17 atoms): 121 to 428 s each on 16 vCPUs (AMD EPYC, Intel Xeon).", "relaxation of the lowest candidates by B3LYP-D4 in C-PCM water, in PySCF, 6 runs (8 to 17 atoms): 53 to 280 s each on 4 vCPUs (AMD EPYC, Intel Xeon).", "vibrations by B3LYP-D4 in C-PCM water, in PySCF, 4 runs (13 to 17 atoms): 142 to 213 s each on 16 vCPUs (AMD EPYC).", "def2-TZVPD single points in PySCF, in four functionals in SMD water, and in ωB97M-V also in C-PCM and a vacuum, 6 runs (8 to 17 atoms): 84 to 293 s each on 4 vCPUs (AMD EPYC, Intel Xeon).", "search by a learned potential (OrbMol-v2) plus a model of solvation, 2 runs (8 to 10 atoms): 133 to 161 s each on 4 vCPUs (AMD EPYC).", "vibrations by B3LYP-D4 in C-PCM water, in PySCF, 2 runs (8 to 10 atoms): 79 to 86 s each on 4 vCPUs (AMD EPYC)."]}